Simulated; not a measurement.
{"property": "formation energy and charge levels of a defect in a 2D semiconductor or insulator", "host": "monolayer PtSe₂ (1T)", "formula": "PtSe2", "defect": "Os on a site of Pt beside O on a site of Se", "symbol": "Os_Pt–O_Se", "series": ["Atoms on a site of Pt, beside O on a site of Se, in monolayer PtSe₂, with what is put in changing", "Monolayers with Os on the site of a cation beside O on the site of an anion, with the host changing"], "method": "Plane-wave PAW DFT in our DFT code, on a free-standing monolayer that repeats only in its plane, with no symmetry and no vibrations. r²SCAN+rVV10 made 82 rough relaxations in a cell of 36 sites at one k-point, from different sites, remade bonds, random moves and net spins, and from the lowest neutral shapes among 120 relaxations in a learned potential. The search had no starts from the learned potential PET-MAD. In 3,051 other cases its starts gave a neutral form over 0.1 eV (4% of a typical gap) below the other first starts' in 1.0%, and such a form of another defect in 2.4%. That test covered only neutral states. r²SCAN+rVV10 relaxed the lowest few at each charge in the main cell of 75 sites at Γ, and HSE06, which has no dispersion here, relaxed the lowest few of those, and each charge's shape at the next. r²SCAN+rVV10 also tried HSE06's lowest. rev-vdW-DF2 relaxed only r²SCAN+rVV10's lowest, or failing that HSE06's. Each of these three functionals has its own lattice, which is held. Forces were brought under 0.025 eV/Å. The charges from −2 to +2 were tried. The screened hybrid is a single point on HSE06's structure. It is r²SCAN with a share of exact exchange that follows the sheet's calculated screening, from 6% at short range to 100% at long range. Spin–orbit coupling is only in the values that name it, which are single points with any moment along the normal. Each listed charge's lowest state in the main cell was tested by our DFT code's search for lower electronic states. A charged cell is corrected to a lone defect by our own form of the dielectric-slab correction (after Komsa and others, Phys. Rev. X 4, 031044), with r²SCAN+rVV10's static polarisabilities and the far atoms' potentials. The large cell has 192 sites.", "lab_check_and_known_error": "This kind missed its lab check for levels, sites and ionisation energies, and passed it for the type of doping. The levels were measured by tunnelling in Mo and W dichalcogenides on substrates, while these sheets are free, and are themselves uncertain by 0.1 to 0.35 eV. With spin–orbit shifts added, HSE06's one-electron levels missed 21 measured depths by 0.30 eV on average (14% of the gap, against a mark of 10%), mostly by being shallower, and ordered 87% of clearly different pairs rightly. Its charge transition levels missed 12 by 0.29 eV (15%), the screened hybrid's by 0.27 (14%), and both ordered only 55% rightly. HSE06 had the measured type of doping in 24 of 26 cases, and the site, shape or spin in 10 of 14, some of them measured on thicker crystals, and two hosts' ionisation energies missed by 3% on average. Before doubtful measurements were set aside those were 25 of 29, 10 of 15 and, for three hosts, 6%. No formation energy was checked against a measurement. In r²SCAN+rVV10, and mostly in Mo and W dichalcogenides, a cell about twice as large moved formation energies and levels by 0.02 eV on average (under 1% of the mean energy or gap), though a shallow carrier's can move by 0.2. In that functional VASP repeated 49 formation energies to 0.02 eV on average (0.7% of their mean size), and 99 levels to under 0.01 eV (0.3% of the gap). In 59 cases from across this kind, a search with three times the starts found an HSE06 state that was over 0.1 eV lower (4% of a typical gap) at 10 of 195 charges, by up to 0.85 eV, though at none in a Mo or W dichalcogenide.", "definitions": "A defect counts as named while its guests stay near their sites and no other atom leaves its own by most of a bond. Other defects of the same atoms, such as swaps, weren't searched in full. Charge transition levels are thermodynamic, between the lowest shapes and spins found at each charge, and include the weakly screened energy of charging a sheet in vacuum. Of the band gaps, only the screened hybrid's and G₀W₀'s have that energy too, so a level just beyond another method's edge (a negative depth) can be inside a free sheet's gap. The screened hybrid's depths can be a few tenths of an eV too large, as its gap is mostly wider than G₀W₀'s and lacks spin–orbit coupling. A substrate or a dielectric would narrow the gap, and make donors and acceptors shallower. A carrier spreads over the cell if its mean weight on the outer half of the atoms is over 60% of that on all. A charge that is only such a carrier isn't counted, and a method that doesn't hold a charge has no value for its levels. A defect that is positive at mid-gap acts as a donor, and one that is negative as an acceptor, while a neutral one may still be a deep trap. There two charges are given where a level lies within 0.1 eV, and a neutral defect's spread carrier counts as given up. The screening length is 2π times the in-plane polarisability. One-electron levels are Kohn–Sham eigenvalues above that method's valence band, aligned by the far atoms with no charge correction. They're among the ten bands on either side of the last filled one, less those that spread over the cell. Without spin or spin–orbit coupling each holds two electrons. HSE06's solid reservoirs have r²SCAN+rVV10's cells, which are scaled to its own minimum unless they hold layers, chains or molecules. In a limit that is rich in one of the host's elements, the monolayer sets the other's, and no further compound is considered. A method in which the monolayer is unstable against its elements has no such limits. Heights count from the bent sheet, and nearest atoms are in Å from the defect's middle, with z along the normal. Moments are Hirshfeld's. A small v is a vacancy.", "notes": ["HSE06 suits metals poorly, so its formation energies that rest on metallic Pt are less sure, though the levels don't rest on that. In HSE06, r²SCAN+rVV10 and rev-vdW-DF2 that metal has a cohesion of about 4.9, 6.1 and 5.9 eV an atom.", "HSE06 suits metals poorly, so its formation energies that rest on metallic Os are less sure, though the levels don't rest on that. In HSE06, r²SCAN+rVV10 and rev-vdW-DF2 that metal has a cohesion of about 7.5, 8.6 and 8.7 eV an atom.", "Os_Pt–O_Se(+1) is counted, in r²SCAN+rVV10 and the runs that start from it, with a net spin of 3 μB.", "Os_Pt–O_Se(+1) has another spin within 0.05 eV in HSE06, so its spin is undecided.", "In HSE06 the level to the charge +2 lies well inside the valence band, and isn't listed.", "In HSE06 the level to the charge -2 lies well inside the conduction band, and isn't listed.", "In HSE06 the charge +1 is stable over less than 0.15 eV, which is within the method's error."], "host_values": {"lattice_constants_Å": {"HSE06": [3.692], "r²SCAN+rVV10": [3.684], "rev-vdW-DF2": [3.719]}, "bonds_in_HSE06_Å": {"Pt–Se": [2.5]}, "band_gap_eV": {"HSE06": 1.98, "screened hybrid": 2.47, "r²SCAN+rVV10": 1.57, "rev-vdW-DF2": 1.3, "r²SCAN+rVV10 with spin–orbit coupling": 1.4, "G₀W₀ from r²SCAN, on HSE06's structure": 2.35}, "valence_band_from_the_vacuum_eV": {"HSE06": -6.13, "screened hybrid": -6.44, "r²SCAN+rVV10": -5.95, "rev-vdW-DF2": -5.86, "r²SCAN+rVV10 with spin–orbit coupling": -5.75}, "static_screening_length_in_r²SCAN+rVV10_Å": 45.9, "formation_energy_eV_per_formula_unit": {"HSE06": -1.55, "r²SCAN+rVV10": -1.06, "rev-vdW-DF2": -0.88}}, "formation_energy_when_neutral_eV": {"from hcp Os, O₂ gas, fcc Pt and solid Se (P3_121)": {"HSE06": 1.93, "r²SCAN+rVV10": 1.54, "rev-vdW-DF2": 1.57, "r²SCAN+rVV10 in the large cell": 1.6}, "on the two limits": "They are lower bounds, since a guest's own compounds with the host's elements may form first, which can raise them by several eV.", "Pt-rich, with Os from hcp Os and O from O₂ gas": {"HSE06": 1.15, "r²SCAN+rVV10": 1.01, "rev-vdW-DF2": 1.13}}, "energy_to_part_it_into_its_two_neutral_defects_eV": {"HSE06": 0.75, "r²SCAN+rVV10": 0.66, "rev-vdW-DF2": 0.59}, "charge_with_the_Fermi_level_at_mid_gap": {"HSE06": "0", "screened hybrid": "0", "r²SCAN+rVV10": "0", "rev-vdW-DF2": "0"}, "charges_stable_within_the_gap": {"HSE06": [1, 0, -1], "screened hybrid": [1, 0, -1]}, "charge_transition_levels": [{"transition": "(+1/0)", "caution": "Some of these results are doubtful; see the notes after them.", "from_the_vacuum_eV": {"HSE06": -6.07, "screened hybrid": -6.02, "r²SCAN+rVV10": -5.9, "rev-vdW-DF2": -5.88, "r²SCAN+rVV10 with spin–orbit coupling": -5.87, "r²SCAN+rVV10 in the large cell": -5.9}, "above_the_valence_band_eV": {"HSE06": 0.06, "screened hybrid": 0.42, "r²SCAN+rVV10": 0.05, "rev-vdW-DF2": -0.02, "r²SCAN+rVV10 with spin–orbit coupling": -0.12, "r²SCAN+rVV10 in the large cell": 0.05}, "below_the_conduction_band_eV": {"HSE06": 1.92, "screened hybrid": 2.06, "r²SCAN+rVV10": 1.52, "rev-vdW-DF2": 1.32, "r²SCAN+rVV10 with spin–orbit coupling": 1.51, "r²SCAN+rVV10 in the large cell": 1.52}, "notes_on_the_results": {"caution": ["At the charge +1, r²SCAN+rVV10 has another shape or spin than HSE06, and rev-vdW-DF2 starts from that."]}}, {"transition": "(0/-1)", "from_the_vacuum_eV": {"HSE06": -4.55, "screened hybrid": -4.56, "r²SCAN+rVV10": -4.57, "rev-vdW-DF2": -4.71, "r²SCAN+rVV10 with spin–orbit coupling": -4.58, "r²SCAN+rVV10 in the large cell": -4.55}, "above_the_valence_band_eV": {"HSE06": 1.58, "screened hybrid": 1.88, "r²SCAN+rVV10": 1.38, "rev-vdW-DF2": 1.15, "r²SCAN+rVV10 with spin–orbit coupling": 1.17, "r²SCAN+rVV10 in the large cell": 1.4}, "below_the_conduction_band_eV": {"HSE06": 0.4, "screened hybrid": 0.6, "r²SCAN+rVV10": 0.19, "rev-vdW-DF2": 0.16, "r²SCAN+rVV10 with spin–orbit coupling": 0.22, "r²SCAN+rVV10 in the large cell": 0.17}}], "agreement_of_the_methods": "HSE06, r²SCAN+rVV10 and rev-vdW-DF2 agree on the sign of the formation energy from the elements, and span 0.39 eV, or 20% of the largest. HSE06, screened hybrid, r²SCAN+rVV10 and rev-vdW-DF2 agree on its charge at mid-gap. From the vacuum, the 4 functionals' (+1/0) levels span 0.19 eV, or 10% of HSE06's gap. From the vacuum, the 4 functionals' (0/-1) levels span 0.16 eV, or 8% of HSE06's gap.", "states": [{"charge": 1, "method": "HSE06", "net_spin_μB": 1, "structure": "One Os lies 0.20 Å along the normal and 0.27 Å sideways from a site of Pt, with 1 O at 1.82 Å and 5 Se at 2.50 (×2), 2.53 (×2) and 2.65 Å. One O lies 0.57 Å inwards and 0.11 Å sideways from a site of Se, with 1 Os at 1.82 Å and 2 Pt at 2.29 Å. The two sites are 2.50 Å apart. The Os and the O are 1.81 Å apart.", "largest_moments_μB": ["Os 0.68", "O 0.11"], "Bader_charges_e": ["Os +1.02", "O -0.89"], "one_electron_levels_in_the_gap_eV": {"HSE06": ["1.00: up, empty, 38% on Os, 36% on Se, 17% on O, 8% on Pt", "1.73: up, empty, 52% on Se, 39% on Pt, 6% on O", "1.32 (×2): down, empty, 40% on Os, 36% on Se, 12% on Pt, 12% on O", "1.75: down, empty, 52% on Se, 39% on Pt, 7% on O"], "r²SCAN+rVV10 with spin–orbit coupling": ["0.19: empty", "0.60: empty", "0.84: empty", "1.22: empty", "1.28: empty"]}, "charge_correction_eV": 0.71, "nearest_atoms": ["Os 0.00 -0.87 0.17", "O 0.00 0.87 0.68", "Pt 1.82 2.01 -0.13", "Pt -1.82 2.01 -0.13", "Se 0.00 -3.11 -1.25", "Se 1.81 -2.14 1.33", "Se -1.81 -2.14 1.33", "Se -1.87 -0.17 -1.38", "Se 1.87 -0.17 -1.39", "Se 0.00 3.12 -1.46", "Se 1.80 4.10 1.22", "Se -1.81 4.10 1.22", "Se 3.62 0.99 1.26", "Se -3.63 0.99 1.26", "Pt -1.83 -4.30 0.01", "Pt 1.83 -4.30 0.01", "Pt 3.69 -1.16 0.00", "Pt -3.70 -1.16 0.00"], "next_states_found": [{"higher_by_eV": {"HSE06": 0.0}, "net_spin_μB": 3, "structure": "One Os lies 0.21 Å sideways from a site of Pt, with 1 O at 1.93 Å and 5 Se at 2.52 (×4) and 2.59 Å. One O lies 0.56 Å inwards and 0.12 Å sideways from a site of Se, with 1 Os at 1.93 Å and 2 Pt at 2.27 Å. The two sites are 2.50 Å apart. The Os and the O are 1.92 Å apart."}, {"higher_by_eV": {"HSE06": 0.22}, "net_spin_μB": 1, "structure": "One Os lies 0.46 Å along the normal and 0.30 Å sideways from a site of Pt, with 1 O at 1.68 Å and 5 Se at 2.50 (×3), 2.55 and 2.76 Å. One O lies 0.58 Å outwards and 0.97 Å sideways from a site of Se, with 1 Os at 1.68 Å. From it, that site's other neighbours are 2 Pt at 3.22 and 3.46 Å. The two sites are 2.50 Å apart. The Os and the O are 1.69 Å apart."}]}, {"charge": 0, "method": "HSE06", "net_spin_μB": 2, "structure": "One Os lies 0.23 Å sideways from a site of Pt, with 1 O at 1.94 Å and 5 Se at 2.52 (×3), 2.54 and 2.59 Å. One O lies 0.57 Å inwards and 0.09 Å sideways from a site of Se, with 1 Os at 1.94 Å and 2 Pt at 2.24 Å. The two sites are 2.50 Å apart. The Os and the O are 1.93 Å apart.", "largest_moments_μB": ["Os 1.40", "O 0.28"], "Bader_charges_e": ["Os +0.98", "O -0.94"], "one_electron_levels_in_the_gap_eV": {"HSE06": ["0.02: up, filled, 69% on Se, 15% on Os, 9% on Pt, 6% on O", "1.91: up, empty, 54% on Se, 40% on Pt, 5% on O", "0.12: down, filled, 48% on Se, 36% on Os, 16% on Pt", "1.71: down, empty, 39% on Se, 37% on Os, 20% on Pt", "1.83: down, empty, 46% on Se, 31% on Pt, 17% on Os, 6% on O"], "r²SCAN+rVV10 with spin–orbit coupling": ["0.04: filled", "0.27: filled", "0.93: empty", "1.14: empty", "1.29: empty", "1.35: empty"]}, "nearest_atoms": ["Os 0.00 -0.90 -0.05", "O 0.00 0.90 0.64", "Pt 1.78 2.00 -0.16", "Pt -1.79 2.00 -0.15", "Se 1.83 -2.09 1.24", "Se -1.83 -2.09 1.24", "Se 0.00 -3.17 -1.30", "Se -1.91 -0.11 -1.49", "Se 1.91 -0.11 -1.49", "Se 0.00 3.14 -1.48", "Se -1.79 4.10 1.22", "Se 1.79 4.10 1.22", "Se 3.61 0.98 1.22", "Se -3.61 0.98 1.22", "Pt 1.83 -4.28 -0.01", "Pt -1.83 -4.28 -0.01", "Pt -3.70 -1.13 -0.07", "Pt 3.70 -1.13 -0.08"]}, {"charge": -1, "method": "HSE06", "net_spin_μB": 1, "structure": "One Os lies 0.05 Å along the normal and 0.15 Å sideways from a site of Pt, with 1 O at 2.06 Å and 5 Se at 2.50 (×3) and 2.53 (×2) Å. One O lies 0.66 Å inwards from a site of Se, with 1 Os at 2.06 Å and 2 Pt at 2.16 Å. The two sites are 2.50 Å apart. The Os and the O are 2.05 Å apart.", "largest_moments_μB": ["Os 0.77", "O 0.15"], "Bader_charges_e": ["Os +0.79", "O -0.95"], "one_electron_levels_in_the_gap_eV": {"HSE06": ["0.19: up, filled, 41% on Se, 36% on Os, 14% on Pt, 9% on O", "0.37: up, filled, 46% on Se, 37% on Os, 12% on Pt, 5% on O", "0.45: up, filled, 44% on Os, 40% on Se, 12% on Pt, 5% on O", "0.57: down, filled, 47% on Os, 38% on Se, 14% on Pt", "0.73: down, filled, 50% on Os, 34% on Se, 11% on Pt, 5% on O"], "r²SCAN+rVV10 with spin–orbit coupling": ["0.24: filled", "0.31: filled", "0.40: filled", "0.60: filled", "0.80: filled", "1.28: empty"]}, "charge_correction_eV": 0.76, "nearest_atoms": ["Os 0.00 -0.97 -0.13", "O 0.00 0.97 0.53", "Pt -1.76 2.02 -0.18", "Pt 1.75 2.02 -0.18", "Se -1.83 -2.08 1.21", "Se 1.83 -2.08 1.21", "Se 0.00 -3.19 -1.31", "Se 1.91 -0.09 -1.48", "Se -1.91 -0.09 -1.48", "Se 0.00 3.17 -1.52", "Se 3.58 1.00 1.20", "Se -3.58 1.00 1.20", "Se 1.77 4.13 1.20", "Se -1.77 4.13 1.20", "Pt 1.84 -4.27 -0.02", "Pt -1.84 -4.27 -0.02", "Pt 3.70 -1.12 -0.09", "Pt -3.70 -1.12 -0.09"], "next_states_found": [{"higher_by_eV": {"HSE06": 0.07}, "net_spin_μB": 3, "structure": "One Os lies 0.08 Å along the normal and 0.20 Å sideways from a site of Pt, with 1 O at 1.86 Å and 5 Se at 2.52 (×2), 2.54 (×2) and 2.60 Å. One O lies 0.36 Å inwards and 0.53 Å sideways from a site of Se, with 1 Os at 1.86 Å and 1 Pt at 2.13 Å. From it, that site's other neighbours are 1 Pt at 2.90 Å. The two sites are 2.50 Å apart. The Os and the O are 1.86 Å apart."}, {"higher_by_eV": {"HSE06": 0.11}, "net_spin_μB": 1, "structure": "One Os lies 0.08 Å along the normal and 0.20 Å sideways from a site of Pt, with 1 O at 1.86 Å and 5 Se at 2.53 (×4) and 2.60 Å. One O lies 0.36 Å inwards and 0.54 Å sideways from a site of Se, with 1 Os at 1.86 Å and 1 Pt at 2.13 Å. From it, that site's other neighbours are 1 Pt at 2.92 Å. The two sites are 2.50 Å apart. The Os and the O are 1.86 Å apart. Its moments are opposed (a broken-symmetry state), so this isn't a true gap between multiplets."}]}], "lowest_neutral_shapes_of_the_search": [{"method": "r²SCAN+rVV10, roughly, in the small cell", "above_the_lowest_eV": 0.0, "net_spin_μB": 2, "structure": "One Os lies 0.23 Å sideways from a site of Pt, with 1 O at 1.95 Å and 5 Se at 2.53 (×3), 2.54 and 2.58 Å. One O lies 0.56 Å inwards and 0.08 Å sideways from a site of Se, with 1 Os at 1.95 Å and 2 Pt at 2.25 Å. The two sites are 2.50 Å apart. The Os and the O are 1.96 Å apart."}, {"method": "r²SCAN+rVV10, roughly, in the small cell", "above_the_lowest_eV": 0.54, "net_spin_μB": 0, "structure": "One Os lies 0.45 Å along the normal and 0.31 Å sideways from a site of Pt, with 1 O at 1.70 Å and 5 Se at 2.49 (×2), 2.55 (×2) and 2.77 Å. One O lies 0.63 Å outwards and 1.01 Å sideways from a site of Se, with 1 Os at 1.70 Å. From it, that site's other neighbours are 2 Pt at 3.39 and 3.43 Å. The two sites are 2.50 Å apart. The Os and the O are 1.71 Å apart."}], "run_times": ["r²SCAN+rVV10 single point in our DFT code (36 atoms): 16 s on 4 vCPUs (AMD EPYC).", "r²SCAN+rVV10 rough relaxations of the search, up to eight in turn, in our DFT code, 19 runs (36 atoms): 76 to 1,999 s each on 4 vCPUs (AMD EPYC 9755).", "relaxations with a learned potential, and not DFT (36 atoms): 5 s on one shared H100.", "r²SCAN+rVV10 single point in our DFT code, 7 runs (75 atoms): 33 to 226 s each on 16 vCPUs (AMD EPYC, AMD EPYC 9755).", "r²SCAN+rVV10 relaxation in our DFT code, 15 runs (75 atoms): 154 to 407 s each on 16 vCPUs (AMD EPYC 9755).", "HSE06 single point in our DFT code (75 atoms): 195 s on 16 vCPUs (AMD EPYC).", "HSE06 relaxation in our DFT code, 17 runs (75 atoms): 16 to 38 s each on one H100.", "HSE06 search for a lower electronic state in our DFT code, 7 runs (75 atoms): 49 to 83 s each on one H100.", "r²SCAN+rVV10 search for a lower electronic state in our DFT code, 5 runs (75 atoms): 370 to 817 s each on 16 vCPUs (AMD EPYC 9755).", "screened hybrid single point in our DFT code (75 atoms): 23 s on one H200.", "screened hybrid single point with a search for a lower electronic state in our DFT code, 5 runs (75 atoms): 41 to 121 s each on one H100.", "rev-vdW-DF2 single point in our DFT code (75 atoms): 33 s on 16 vCPUs (AMD EPYC).", "rev-vdW-DF2 relaxation with a search for a lower electronic state in our DFT code, 5 runs (75 atoms): 123 to 485 s each on 16 vCPUs (AMD EPYC 9755).", "r²SCAN+rVV10 spin–orbit single point in our DFT code (75 atoms): 12 s on one H100.", "r²SCAN+rVV10 spin–orbit single point with a search for a lower electronic state in our DFT code, 5 runs (75 atoms): 21 to 38 s each on one H100.", "r²SCAN+rVV10 single point in our DFT code (192 atoms): 16 s on one H200.", "r²SCAN+rVV10 relaxation in our DFT code, 5 runs (192 atoms): 22 to 43 s each on one H100."]}